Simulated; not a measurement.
{"formula": "Ba3MgTa2O9", "space_group": "P-3m1", "property": "relaxed structure and ground state", "method": {"name": "rev-vdW-DF2", "program": "VASP 6.6.1", "in_general": "The crystal is relaxed with density functional theory in VASP, a plane-wave PAW code, using rev-vdW-DF2, a nonlocal van der Waals functional, with spin. DFT starts from a learned potential's guess (PET-MAD or PET-OMat) where that lies near the starting structure, and from the starting structure too where the guess goes far. A few collinear magnetic orders are tried wherever a moment survives, and the relaxation keeps the starting symmetry unless such an order lowers it. All this is at 0 K, for perfectly ordered crystals, without zero-point energy, spin–orbit coupling or a Hubbard U. VASP gives the energies, forces and stresses, and our own optimiser moves the atoms and the cell, with the stress corrected for the finite cutoff."}, "values": {"volume_Å3_per_atom": 13.74, "density_g_per_cm3": 7.59, "formation_energy_eV_per_atom": -3.234, "band_gap_eV": 3.36, "least_direct_gap_eV": 3.53, "magnetic_order": "none"}, "structure": {"cell": {"a": 5.785, "c": 7.109}, "sites": [["Ba", "1a", 0, 0, 0], ["Ba", "2d", "1/3", "2/3", 0.3363], ["Mg", "1b", 0, 0, 0.5], ["Ta", "2d", "1/3", "2/3", 0.823], ["O", "3e", 0.5, 0, 0], ["O", "6i", 0.1712, 0.8288, 0.6746]], "relaxed_in": "rev-vdW-DF2", "starting_structure": "a measured one from the Crystallography Open Database", "before_relaxation": {"space_group": "P-3m1", "cell": {"a": 5.774, "c": 7.094}, "sites": [["Ba", "1a", 0, 0, 0], ["Ba", "2d", "1/3", "2/3", 0.335], ["Mg", "1b", 0, 0, 0.5], ["Ta", "2d", "1/3", "2/3", 0.8224], ["O", "3e", 0.5, 0, 0], ["O", "6i", 0.1708, 0.8292, 0.6748]]}}, "measured": ["Measured at an unlisted temperature: a = 5.774 Å and c = 7.094 Å (Lufaso, Chemistry of Materials, 2004; COD 4000400). The relaxed volume is 0.6% larger. In the measured cell, the relaxed fractional coordinates put every atom within 0.01 Å of its measured place."], "notes_on_the_results": {"notes": ["Relaxed Ba₃MgTa₂O₉: space group P-3m1, 15 atoms in the primitive cell, 13.74 Å³ per atom, 7.59 g/cm³", "Neighbours: Ba1 has 12 O (6 at 2.88 and 6 at 2.89 Å) [BaO₁₂ cuboctahedron]. Ba2 has 12 O (6 at 2.89, 3 at 2.90 and 3 at 2.92 Å) [BaO₁₂ cuboctahedron]. Mg has 6 O at 2.12 Å [MgO₆ octahedron]. Ta has 6 O (3 at 1.94 and 3 at 2.09 Å) [TaO₆ octahedron]. O1 has 2 Ta at 2.09 Å (180° apart) and 4 Ba (2 at 2.89 and 2 at 2.92 Å). O2 has 1 Ta at 1.94 Å, 1 Mg at 2.12 Å and 4 Ba (1 at 2.88, 2 at 2.89 and 1 at 2.90 Å). The shortest Ba–Ta distance is 3.46 Å and Ba–Mg 3.54 Å.", "Formation energy: −3.234 eV per atom, from bcc Ba (space group Im-3m), hcp Mg (space group P6_3/mmc), bcc Ta (space group Im-3m) and O₂ molecules.", "Magnetism: no moments survive from a start with parallel spins.", "Band gap (rev-vdW-DF2): 3.36 eV, indirect, from A to Γ. The least direct gap is 3.53 eV, at Γ."]}, "run_times": {"this_calculation": ["VASP, rev-vdW-DF2 single point, 2 runs (15 atoms): 50 s (36 k-points, spin-polarised, light settings) and 71 s (5×5×5 k-mesh) on 32 vCPUs.", "The learned potential PET-OMat, finite-difference Hessian to precondition DFT's relaxation (15 atoms): 8 s on 4 vCPUs (AMD EPYC).", "VASP, rev-vdW-DF2 relaxation (15 atoms, 36 k-points, 3 steps): 2.5 min on 32 vCPUs (Intel Xeon).", "VASP, rev-vdW-DF2 single point with band energies (15 atoms, 4×4×4 k-mesh, bands at 46 k-points): 1.8 min on 32 vCPUs (Intel Xeon).", "Together these used 3.4 vCPU-hours."]}}